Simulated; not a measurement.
{"formula": "Sc9MgHf2", "space_group": "P4/mmm", "property": "relaxed structure and formation energy", "method": {"name": "r²SCAN", "program": "dft", "known_error": "On alloys and other crystals with few anions or none in our tests, it missed measured formation enthalpies by 0.05 eV per atom and volumes by 1.5% on average. Its competing phases and elements may have used any of our builds. Put on one zero, their energies agreed within 0.13 meV per atom in nine of ten, but about one magnetic run in fifty ended in another state."}, "notes": ["A learned potential took the relaxation's first steps, and DFT finished it. No distortion of lower symmetry was looked for, except any that an order of spins or orbitals brings, so the crystal may be unstable against one.", "The values with spin–orbit coupling rest on a further run, with no atom moved and the spins started along c. All the others leave it out.", "The hull is built from a list of measured and predicted phases of these elements, in the same method. Most of those were relaxed by a learned potential and then loosely by DFT, which in a few left the potential's cell as it was.", "In our tests the cohesive energies of 22 transition metals missed by 0.4 eV per atom on average, and a compound carries its elements' errors in proportion.", "The states at the Fermi level are averaged over about 0.1 eV.", "A label such as Sc1 counts that element's sites, in the structure's order.", "The formation energy is relative to hcp Sc (ferromagnetic in r²SCAN, unlike the real metal; the moments lower that metal by about 40 meV per Sc atom), hcp Mg and hcp Hf.", "Our list of phases has no other structure of this formula, so none was compared."], "caution": "Some of these results are doubtful; see the notes after them.", "structure": {"cell": {"a": 4.611, "c": 13.628}, "sites": [["Sc", "1a", 0, 0, 0], ["Sc", "2e", 0, 0.5, 0.5], ["Sc", "2g", 0, 0, 0.3301], ["Sc", "4i", 0, 0.5, 0.1742], ["Mg", "1c", 0.5, 0.5, 0], ["Hf", "2h", 0.5, 0.5, 0.3359]], "relaxed_in": "r²SCAN", "before_relaxation": {"source": "a calculated one from the Alexandria database", "space_group": "P4/mmm", "cell": {"a": 4.563, "c": 13.692}, "sites": [["Sc", "1a", 0, 0, 0], ["Sc", "2e", 0, 0.5, 0.5], ["Sc", "2g", 0, 0, 0.3301], ["Sc", "4i", 0, 0.5, 0.1734], ["Mg", "1c", 0.5, 0.5, 0], ["Hf", "2h", 0.5, 0.5, 0.3352]]}}, "values": {"formation_energy_eV_per_atom": 0.081, "energy_above_hull_meV_per_atom": 89, "cohesive_energy_eV_per_atom": 4.14, "band_gap_eV": 0.0, "states_at_fermi_level_per_eV_per_atom": 1.0, "unenhanced_sommerfeld_coefficient_mJ_per_K2_per_mol_of_atoms": 2.35, "density_g_per_cm3": 4.5, "volume_Å3_per_atom": 24.15, "magnetic_order": "antiferromagnetic", "kind_of_order_is_decided_in_this_method": false, "net_moment_μB_per_formula_unit": 0.0, "formation_energy_with_spin_orbit_eV_per_atom": 0.079, "band_gap_with_spin_orbit_eV": 0.0, "states_at_fermi_level_with_spin_orbit_per_eV_per_atom": 1.11, "dimensions_of_bonding": 3, "is_polar": false, "nearest_neighbours_Å": {"Sc–Sc": 3.14, "Sc–Hf": 3.19, "Sc–Mg": 3.26}, "neighbours": {"Sc1": "4 Mg at 3.26 Å and 8 Sc at 3.31 Å [cuboctahedron]", "Sc2": "4 Hf at 3.21 Å and 8 Sc (4 at 3.26 and 4 at 3.27 Å) [cuboctahedron]", "Sc3": "8 Sc (4 at 3.14 and 4 at 3.27 Å) and 4 Hf at 3.26 Å [cuboctahedron]", "Sc4": "8 Sc (2 at 3.14, 4 at 3.26 and 2 at 3.31 Å), 2 Hf at 3.19 Å and 2 Mg at 3.31 Å [cuboctahedron]", "Mg": "12 Sc (4 at 3.26 and 8 at 3.31 Å) [cuboctahedron]", "Hf": "12 Sc (4 at 3.19, 4 at 3.21 and 4 at 3.26 Å) [cuboctahedron]"}, "lowest_mixture_of_other_formulas": [{"formula": "Sc", "share_of_atoms": 0.606}, {"formula": "ScHf5", "space_group": "P-62m", "share_of_atoms": 0.2, "formation_energy_eV_per_atom": -0.006, "structure_is_from": "the Materials Project"}, {"formula": "Sc4Mg3", "space_group": "I4/mmm", "share_of_atoms": 0.194, "formation_energy_eV_per_atom": -0.036, "structure_is_from": "Alexandria"}], "energy_above_that_mixture_meV_per_atom": 89}, "notes_on_the_results": {"notes": ["The magnetic order is undecided, since the lowest states are too close to rank with confidence. DFT often gives a metal weak moments that the real one lacks, so this one's may not be real."]}, "run_times": {"relaxation_and_ground_state": ["The learned potential PET-MAD, first guess at the structure, which DFT may not use (12 atoms): 18 s on 4 vCPUs (AMD EPYC).", "r²SCAN single point, 15 runs (12 atoms): from 17 s (128 k-points, light settings) to 2.3 min (128 k-points, spin-polarised, light settings) on 4 vCPUs (AMD EPYC), summing to 20 min.", "r²SCAN single point, 6 runs (spin-polarised): from 24 s (24 atoms, 64 k-points, light settings) to 1.9 min (24 atoms, 162 k-points) on 16 vCPUs (AMD EPYC), summing to 5.0 min.", "r²SCAN relaxation (12 atoms, 128 k-points, spin-polarised, 5 steps): 28 s on 16 vCPUs (AMD EPYC).", "r²SCAN single point, 4 runs (24 atoms, 64 k-points, spin-polarised, light settings): 69 s to 4.6 min each on 16 vCPUs (AMD EPYC), summing to 11 min.", "r²SCAN single point (12 atoms, 128 k-points, spin-polarised, light settings): 7.2 min on 4 vCPUs (AMD EPYC).", "r²SCAN single point with band energies (24 atoms, 162 k-points, bands at 62 k-points, spin-polarised): 1.9 min on 16 vCPUs (AMD EPYC).", "r²SCAN single point with density of states (24 atoms, 50 k-points, 400-point k-mesh for the density of states, spin-polarised): 53 s on 16 vCPUs (AMD EPYC).", "r²SCAN+SOC single point with density of states (24 atoms, 50 k-points, 400-point k-mesh for the density of states): 4.1 min on 16 vCPUs (AMD EPYC).", "Together these used 8.2 vCPU-hours."]}}